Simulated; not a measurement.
{"material": "amorphous As₃₁Te₅₀Se₁₉", "nominal_atomic_percent": {"As": 31.0, "Se": 19.0, "Te": 50.0}, "how_its_cells_were_made": "A learned potential (a NEP) cooled 6 melts of about 100 atoms (starting temperature 1200 K) at 0.7 K/ps, under 0.3 GPa, and another, PET-MAD, annealed them. VASP, in r²SCAN+rVV10 without spin, then relaxed each glass's atoms and volume at 0 K. The melts were cooled under a load, which was chosen to bring six trial glasses near their measured densities. So fast a quench leaves more disorder than a real glass has, and the composition may really crystallise or unmix.", "cell": "Number 6 of 6. One cell's values scatter about the glass's.", "atoms_in_the_cell": {"As": 32, "Se": 19, "Te": 51}, "structure": {"method": "A learned potential's quench, last relaxed in r²SCAN+rVV10 by our DFT code.", "cubic_cell_side_angstrom": 14.842, "positions_angstrom": {"As": [[14.44, 6.36, 8.04], [5.81, 11.14, 4.51], [3.88, 1.27, 14.48], [4.29, 4.34, 4.68], [4.43, 6.85, 4.3], [9.42, 4.57, 1.06], [9.87, 0.93, 9.03], [2.01, 4.26, 14.63], [3.52, 10.18, 4.77], [9.48, 10.54, 11.66], [2.65, 9.72, 2.48], [14.78, 5.32, 12.43], [13.71, 1.76, 2.87], [4.54, 12.56, 12.16], [9.46, 13.52, 3.11], [2.03, 1.65, 4.67], [2.64, 11.22, 9.02], [0.18, 12.85, 1.37], [9.73, 4.68, 12.45], [6.41, 6.59, 2.72], [12.89, 13.44, 8.3], [7.8, 4.35, 14.03], [12.32, 0.0, 14.21], [12.24, 11.24, 3.01], [1.82, 2.67, 1.72], [8.16, 13.36, 6.74], [11.37, 6.24, 6.61], [0.48, 0.81, 6.48], [13.79, 13.63, 6.0], [12.42, 10.82, 14.27], [13.54, 5.18, 5.95], [8.87, 12.64, 14.56]], "Se": [[5.57, 12.62, 10.01], [7.27, 8.82, 2.69], [11.24, 4.95, 14.32], [14.79, 3.91, 2.56], [3.99, 3.64, 2.39], [2.0, 4.08, 5.47], [12.48, 2.06, 0.75], [8.16, 14.7, 4.75], [10.44, 11.82, 4.51], [0.4, 3.1, 13.29], [10.82, 10.43, 1.21], [7.68, 0.64, 7.86], [2.44, 11.43, 11.39], [12.72, 13.44, 2.18], [11.13, 14.8, 7.23], [8.07, 10.58, 13.67], [4.14, 3.52, 13.77], [12.75, 5.17, 11.33], [5.22, 6.87, 0.6]], "Te": [[0.03, 10.71, 8.94], [10.42, 3.5, 8.48], [14.58, 0.13, 9.68], [3.2, 8.36, 8.85], [3.95, 14.1, 2.99], [7.54, 6.95, 14.25], [7.39, 9.23, 5.36], [4.23, 0.8, 5.71], [0.6, 4.2, 9.27], [11.04, 12.65, 11.88], [11.53, 2.41, 4.3], [14.05, 7.69, 3.91], [5.0, 8.75, 11.66], [14.57, 6.98, 14.66], [6.58, 3.9, 8.14], [3.43, 0.19, 12.03], [6.92, 6.89, 11.01], [11.37, 8.64, 13.19], [9.75, 2.02, 1.75], [11.38, 10.19, 8.99], [7.18, 9.91, 8.31], [14.74, 10.29, 0.65], [7.29, 14.26, 13.08], [14.75, 11.18, 6.2], [1.52, 7.53, 6.68], [9.42, 8.26, 8.36], [4.48, 10.34, 0.69], [8.44, 12.89, 10.63], [2.6, 7.07, 2.46], [7.19, 2.84, 2.91], [6.53, 6.79, 8.17], [11.96, 8.56, 5.47], [8.43, 3.67, 5.32], [12.39, 8.1, 10.65], [2.28, 12.51, 4.59], [3.21, 12.77, 0.46], [1.04, 8.07, 10.74], [9.61, 2.04, 12.41], [9.68, 6.08, 4.62], [6.19, 0.73, 0.64], [12.81, 2.82, 7.04], [12.27, 1.42, 11.93], [7.46, 12.32, 1.91], [12.53, 6.71, 1.72], [4.95, 3.65, 10.46], [2.91, 7.16, 12.64], [3.13, 3.98, 8.15], [5.59, 12.57, 6.74], [5.43, 0.79, 10.11], [14.82, 14.13, 13.9], [2.2, 14.82, 8.19]]}}, "density": {"method": "The volume that VASP's r²SCAN+rVV10 gave after the learned potential's quench.", "known_error": "It was about 4% under the measured density in 32 chalcogenide glasses and films.", "g_per_cm3": 5.28}, "thermal_conductivity": {"method": "Calculated by the harmonic theory of Allen and Feldman, in r²SCAN+rVV10 without spin, by our plane-wave PAW DFT code. That relaxed the cell's atoms again at its volume, to 0.003 eV/Å, and found its force constants by perturbation theory, at 300 eV and Γ. They were interpolated to 4×4×4 wavevectors, with the long-ranged forces of the Born charges. A mode's diffusivity sums its couplings to the others by the heat flux, and we gave that sum's delta function a Gaussian's standard deviation of 0.3 meV, which is four spacings of the lower half of the modes. The modes have Bose–Einstein statistics, and the structure is frozen at every temperature. Anharmonicity, the long free paths of sound waves, any electrons' heat and a film's interfaces are left out.", "known_error": "It usually reads low, and it failed its check on changes. For about 35 chalcogenide glasses and films at room temperature, it gave a median of about 0.75 of the measured value, and 0.6 to 1.15 for eight in ten. Most bulk selenides read about 0.7, as did Ge₂Sb₂Te₅, the best-measured film, while one laboratory's films and two Te-rich glasses mostly read high. It followed the changes among bulk Ge–Ga–Se glasses, but among like tellurides it did worse than assuming none. Other temperatures are unchecked, and many such glasses soften or crystallise below 600 K.", "at_300_k_w_per_m_k": 0.144, "along_x_y_and_z_at_300_k_w_per_m_k": [0.144, 0.146, 0.141], "by_temperature_w_per_m_k": {"100 K": 0.135, "150 K": 0.14, "200 K": 0.142, "250 K": 0.143, "300 K": 0.144, "400 K": 0.144, "500 K": 0.145, "600 K": 0.145}}, "dielectric_response": {"method": "Perturbation theory in r²SCAN+rVV10 by our DFT code, on one shifted k-point, with the ions' part from the harmonic modes at Γ. One soft mode can dominate that part in a cell.", "known_error": "These weren't checked against measurements, and defect levels in a quenched cell's gap can inflate them. In 99 chalcogenide cells the electronic constant was a median 6% above that of a method in VASP, and the static one 9%. In this cell, the program warned that the k-points may be too few for this response.", "electronic_dielectric_constant": 16.5, "static_dielectric_constant": 31.9, "mean_born_charges_e": {"As": 1.31, "Se": -1.65, "Te": -0.21}}, "run_times": ["r²SCAN+rVV10 relaxation, perturbation theory with a field and Allen–Feldman sums in our DFT code (102 atoms): 3,297 s on 16 vCPUs (AMD EPYC)."]}